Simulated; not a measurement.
{"formula": "Y3Co2Ge4", "space_group": "C2/m", "property": "phonon spectrum", "method": {"name": "harmonic phonons by finite displacements in r²SCAN", "program": "The DFT code for the forces and phonopy 4.13 for the interpolation, with our own scripts for the force constants and sums", "known_error": "In our tests on crystals that r²SCAN makes magnetic metals, the highest optical frequency at Γ, without any longitudinal shift, was typically 4% from the measured one and at worst 19% (12 crystals), but it gave a stable ferromagnet (hcp Co) a large imaginary mode in two programs."}, "notes": ["The force constants are from frozen waves at 12 distinct wavevectors, on a superlattice that is at least 11 Å across.", "The k-mesh stands for a supercell 46 Å across, and not the 48 or more that we aim at in a metal, to keep within our limits on one calculation's memory and time.", "Its magnetic state has less symmetry than its space group, as has any distortion that comes with it, which can split modes, and where it makes two kinds of one named point, the softer is listed.", "The electrons are smeared by 0.15 eV, which weakens any anomaly that comes from the Fermi surface.", "The sums over the modes are given whether or not the crystal survives to each temperature, and leave out anharmonicity, thermal expansion, the electrons' part and the spins' part.", "The k-points can move a metal's low modes far: in our tests a denser mesh raised one by half in one metal, and made a large imaginary one real in another.", "The spectrum is that of this magnetic state, and weak moments that the real metal lacks could hide an instability.", "An instability that the Fermi surface causes between the calculated wavevectors could be missed, as could a weak one to a uniform strain.", "The Debye temperature is that of a Debye spectrum with the same mean frequency, and can lie far from the usual one, which rests on the sound waves.", "The dispersion's lines are in the reciprocal axes of the conventional cell, and run from Γ up to the wave that doubles the primitive cell. A point with * is interpolated, which is least sure for the lowest branches, and can make a real mode imaginary. The moments make some equivalent directions unlike. Each line is only one of those, and its indices don't say which.", "Wavevectors q are in the reciprocal axes of the conventional cell.", "The remaining notes are on the crystal's structure and ground state.", "r²SCAN puts the magnetic metals Cr, Fe and Co too low in energy beside many of their compounds, so one that has been made can seem unstable, most of all where that element is among its competing phases.", "r²SCAN can give a metal moments that are too large, or that the real one lacks, and can choose the wrong order."], "values": {"has_imaginary_modes": false, "highest_frequency_cm-1": 282, "optical_frequencies_at_gamma_cm-1": [90, 98, 108, 116, 119, 128, 132, 138, 146, 154, 157, 157, 168, 180, 182, 186, 194, 198, 206, 209, 234, 239, 278, 279], "frequencies_at_zone_boundary_cm-1": {"q = (0, 0, 1/2)": [53, 54, 63, 66, 100, 104, 112, 122, 127, 128, 145, 146, 149, 152, 165, 168, 179, 180, 184, 188, 189, 207, 208, 239, 242, 278, 279], "q = (1, 0, 0)": [66, 87, 91, 94, 98, 112, 113, 120, 125, 132, 139, 139, 143, 150, 159, 160, 174, 177, 186, 197, 199, 200, 209, 237, 241, 275, 281], "q = (1/2, 1/2, 1/2)": [81, 100, 104, 105, 112, 120, 123, 126, 128, 129, 137, 148, 148, 154, 160, 164, 176, 187, 190, 200, 204, 222, 224, 243, 245, 258, 259], "q = (1/2, 1/2, 0)": [84, 97, 98, 105, 109, 114, 117, 120, 130, 136, 138, 141, 154, 155, 165, 168, 174, 185, 192, 194, 203, 227, 231, 242, 245, 254, 257], "q = (1, 0, 1/2)": [89, 93, 96, 105, 106, 109, 110, 117, 120, 121, 131, 143, 145, 147, 161, 162, 175, 180, 182, 188, 198, 200, 213, 238, 240, 276, 282]}, "dispersion_cm-1": {"(ζ, 0, 0)": {"ζ = 0": [0, 0, 0, 90, 98, 108, 116, 119, 128, 132, 138, 146, 154, 157, 157, 168, 180, 182, 186, 194, 198, 206, 209, 234, 239, 278, 279], "ζ = 1/2*": [42, 56, 75, 86, 95, 105, 120, 126, 126, 132, 136, 141, 144, 151, 159, 171, 178, 183, 185, 194, 197, 202, 209, 236, 240, 276, 280], "ζ = 1": [66, 87, 91, 94, 98, 112, 113, 120, 125, 132, 139, 139, 143, 150, 159, 160, 174, 177, 186, 197, 199, 200, 209, 237, 241, 275, 281]}, "(0, ζ, 0)": {"ζ = 0": [0, 0, 0, 90, 98, 108, 116, 119, 128, 132, 138, 146, 154, 157, 157, 168, 180, 182, 186, 194, 198, 206, 209, 234, 239, 278, 279], "ζ = 1/2*": [83, 93, 101, 107, 109, 112, 119, 120, 127, 131, 144, 147, 148, 159, 161, 164, 173, 188, 192, 196, 203, 226, 230, 242, 244, 254, 257], "ζ = 1": [66, 87, 91, 94, 98, 112, 113, 120, 125, 132, 139, 139, 143, 150, 159, 160, 174, 177, 186, 197, 199, 200, 209, 237, 241, 275, 281]}, "(0, 0, ζ)": {"ζ = 0": [0, 0, 0, 90, 98, 108, 116, 119, 128, 132, 138, 146, 154, 157, 157, 168, 180, 182, 186, 194, 198, 206, 209, 234, 239, 278, 279], "ζ = 1/4*": [30, 31, 59, 81, 85, 105, 120, 123, 124, 139, 139, 143, 150, 155, 162, 168, 180, 181, 187, 189, 191, 205, 210, 238, 239, 278, 279], "ζ = 1/2": [53, 54, 63, 66, 100, 104, 112, 122, 127, 128, 145, 146, 149, 152, 165, 168, 179, 180, 184, 188, 189, 207, 208, 239, 242, 278, 279]}}, "density_of_states": {"bin_width_cm-1": 20, "percent_of_modes": [0, 0, 1, 3, 9, 11, 15, 14, 10, 12, 7, 8, 3, 6, 0]}, "mean_frequency_cm-1": 161, "mean_frequency_by_element_cm-1": {"Y": 144, "Co": 184, "Ge": 162}, "debye_temperature_of_the_mean_frequency_K": 309, "widest_gap_cm-1": 8, "branch_groups": [{"branches": 25, "range_cm-1": [0, 246], "kinetic_energy_percent": {"Ge": 44, "Y": 36, "Co": 20}}, {"branches": 2, "range_cm-1": [254, 282], "kinetic_energy_percent": {"Ge": 52, "Co": 45}}], "zero_point_energy_meV_per_atom": 30.0, "vibrational_free_energy_meV_per_atom": {"50 K": 30, "100 K": 26, "200 K": 8, "298 K": -22, "600 K": -156, "1000 K": -394}, "vibrational_entropy_J_per_K_mol_atoms": {"50 K": 2.7, "100 K": 10.8, "200 K": 24.3, "298 K": 33.5, "600 K": 50.4, "1000 K": 63.1}, "isochoric_heat_capacity_J_per_K_mol_atoms": {"50 K": 6.9, "100 K": 16.2, "200 K": 22.1, "298 K": 23.6, "600 K": 24.6, "1000 K": 24.8}, "isochoric_specific_heat_at_298_K_J_per_g_K": 0.315, "mean_on_site_force_constant_N_per_m": {"Y": 119, "Co": 131, "Ge": 127}, "rms_displacement_along_one_axis_at_298_K_Å": {"Y": 0.076, "Co": 0.079, "Ge": 0.079}, "rms_displacement_along_one_axis_at_0_K_Å": {"Y": 0.038, "Co": 0.042, "Ge": 0.041}, "rms_displacement_by_axis_at_298_K_Å": {"Y": {"a": 0.077, "b": 0.079, "c": 0.073}, "Co": {"a": 0.083, "b": 0.072, "c": 0.079}, "Ge": {"a": 0.087, "b": 0.073, "c": 0.08}}}, "structure": {"cell": {"a": 10.63, "b": 4.159, "c": 8.05, "beta": 107.89}, "sites": [["Y", "2a", 0, 0, 0], ["Y", "4i", 0.3753, 0, 0.3081], ["Co", "4i", 0.3111, 0, 0.6339], ["Ge", "4i", 0.098, 0, 0.4007], ["Ge", "4i", 0.29, 0, 0.9206]], "relaxed_in": "r²SCAN", "starting_structure": "a calculated one from the Materials Project"}, "ground_state": {"method": "r²SCAN", "program": "dft", "energy_above_hull_meV_per_atom": 19, "magnetic_order": "antiferromagnetic"}, "notes_on_the_results": {"notes": ["The zone's boundary is listed only where a wave doubles the cell. The softest mode there has 42% of its kinetic energy on Ge, 32% on Co and 27% on Y, and moves the atoms mostly along b.", "The forces are those of its calculated antiferromagnetic order at 0 K."]}, "run_times": {"this_property": ["r²SCAN single point, 192 runs (spin-polarised): from 47 s (18 atoms, 256 k-points) to 15 min (36 atoms, 128 k-points) on 16 vCPUs, summing to 17 h.", "phonopy, phonon spectrum and thermal properties from given force constants (9 atoms): 2 s on 4 vCPUs (AMD EPYC).", "phonopy, phonon density of states from given force constants (9 atoms): 3 s on 4 vCPUs (AMD EPYC).", "phonopy, phonon dispersion from given force constants (9 atoms): 2 s on 4 vCPUs (AMD EPYC).", "Together these used 272 vCPU-hours."]}}